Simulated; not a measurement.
{"formula": "Ag13Zn3", "space_group": "Amm2", "property": "electric field gradients and quadrupole couplings", "method": {"name": "r²SCAN", "program": "dft", "known_error": "In our tests on 74 crystals, 83 quadrupole couplings of various elements lay typically 10% from the measured ones, and within 25% four times in five, though small ones can be far off."}, "notes": ["The gradients are for atoms at rest. Vzz is the tensor's principal value of largest size. A coupling is the size of eQVzz/h, for the isotope's tabulated quadrupole moment Q (Stone, IAEA, INDC(NDS)-0833, 2021). A site's number counts its element's sites in the structure's order."], "caution": "Some of these results are doubtful; see the notes after them.", "structure": {"cell": {"a": 8.071, "b": 8.053, "c": 8.215}, "sites": [["Ag", "2a", 0, 0, 0.0002], ["Ag", "2a", 0, 0, 0.4962], ["Ag", "2b", 0.5, 0, 0.0001], ["Ag", "4c", 0.2548, 0, 0.7488], ["Ag", "4d", 0, 0.246, 0.2484], ["Ag", "4e", 0.5, 0.2367, 0.2522], ["Ag", "8f", 0.2536, 0.2449, 0.4986], ["Zn", "2b", 0.5, 0, 0.5056], ["Zn", "4c", 0.2474, 0, 0.2462]], "relaxed_in": "r²SCAN", "starting_structure": "a calculated one from the Alexandria database"}, "values": {"sites": {"Ag1": {"Vzz_1e21_V_per_m2": -1.59, "asymmetry": 0.6}, "Ag2": {"Vzz_1e21_V_per_m2": -1.41, "asymmetry": 0.04}, "Ag3": {"Vzz_1e21_V_per_m2": -1.24, "asymmetry": 0.68}, "Ag4": {"Vzz_1e21_V_per_m2": 1.03, "asymmetry": 0.34}, "Ag5": {"Vzz_1e21_V_per_m2": -1.59, "asymmetry": 0.21}, "Ag6": {"Vzz_1e21_V_per_m2": 1.98, "asymmetry": 0.56}, "Ag7": {"Vzz_1e21_V_per_m2": 1.94, "asymmetry": 0.51}, "Zn1": {"Vzz_1e21_V_per_m2": 0.8, "asymmetry": 0.7, "Vzz_axis": "along c", "isotope": "67Zn", "quadrupole_coupling_size_MHz": 2.35, "highest_NQR_line_MHz": 0.652}, "Zn2": {"Vzz_1e21_V_per_m2": 0.58, "asymmetry": 0.06, "Vzz_axis": "at 78° to its shortest bond (to Ag)", "isotope": "67Zn", "quadrupole_coupling_size_MHz": 1.72, "highest_NQR_line_MHz": 0.517}}}, "ground_state": {"method": "r²SCAN", "program": "dft", "energy_above_hull_meV_per_atom": 14, "magnetic_order": "none"}, "notes_on_the_results": {"notes": ["At Zn1, a coarser mesh of k-points changes the gradient by 20%.", "At Zn2, a coarser mesh of k-points changes the gradient by 9%.", "At Ag1, Ag2, Ag3, Ag4, Ag5, Ag6 and Ag7, a coarser mesh of k-points may change the gradient by up to a quarter, or by 0.04 × 10²¹ V/m² where it is small."]}, "run_times": {"this_property": ["r²SCAN single point with electric field gradients, 2 runs (16 atoms): 24 s (360 k-points) and 59 s (720 k-points) on 16 vCPUs."]}}